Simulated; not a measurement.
{"formula": "BiFeO3", "space_group": "R3c", "property": "the elastic constants, and the bulk, shear and Young's moduli, in a hybrid", "method": {"name": "small strains in a hybrid, starting from the crystal as relaxed in PBE0", "program": "dft", "run_in": "PBE0", "as_run": ["The DFT code strained the relaxed crystal in PBE0. Its stresses aren't corrected for its coarse k-mesh, since r²SCAN may not hold this insulator's state."], "by_quantity": ["bulk modulus: PBE0, Hill's mean"], "in_general": "The crystal is strained slightly along each independent direction, in the hybrid that relaxed it and its own magnetic order. Each cell's atoms are relaxed on a coarse k-mesh, and r²SCAN's change of stress on a fine one corrects for that, except in a magnetic or correlated insulator, or where a strain nearly closes r²SCAN's gap. The moduli are Hill's means at 0 K. The DFT code relaxes the crystal and each strained cell's atoms, and gives the stresses. Our own scripts combine them and fit the constants."}, "notes": ["The DFT code strained the relaxed crystal in PBE0. Its stresses aren't corrected for its coarse k-mesh, since r²SCAN may not hold this insulator's state."], "caution": "Some of these results are doubtful; see the notes after them.", "values": {"bulk_modulus_in_GPa": 97, "shear_modulus_in_GPa": 35, "Young's_modulus_in_GPa": 94}, "structure": {"cell": {"a": 5.578, "c": 13.974}, "sites": [["Bi", "6a", 0, 0, 0], ["Fe", "6a", 0, 0, 0.2182], ["O", "18b", 0.1145, 0.3517, 0.281]], "relaxed_in": "PBE0", "starting_structure": "a measured one from the Crystallography Open Database"}, "notes_on_the_results": {"notes": ["Elastic constants in GPa (atoms relaxed under strains of about 1%, x along a and y in the plane of a and b): C₁₁ = 218, C₁₂ = 106, C₁₃ = 31.5, C₃₃ = 142, C₄₄ = 28.1, C₁₄ = 28.8.", "A polycrystal, by Hill's mean: bulk modulus 96.6 GPa, shear modulus 35.2 GPa, Young's modulus 94.1 GPa, Poisson's ratio 0.34. The crystal is so anisotropic that the mean is only a rough guide, since Reuss's and Voigt's bounds put the shear modulus between 20.7 and 49.6 GPa."]}, "run_times": {"this_calculation": ["PBE0 relaxation in a fixed cell for the elastic constants, 5 runs (10 atoms, 50 k-points, spin-polarised): from 19 s (1 step) to 2.4 min (6 steps) on 16 vCPUs, summing to 6.9 min."]}}